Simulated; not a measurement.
{"formula": "ZnSn2", "space_group": "Fm-3m", "property": "plasma frequency and Fermi velocity", "method": {"name": "r²SCAN", "program": "The DFT code and BoltzTraP2 26.3.1", "known_error": "In our tests on 28 metals, its plasma frequencies missed the measured ones by 13% in the median and were mostly too high, most of all in the magnets Fe and FeSn, at 1.7 and 2.6 times the measured."}, "notes": ["The remaining notes are on the crystal's structure and ground state.", "r²SCAN puts grey tin, the reference for Sn, about 0.1 eV per atom too far below white tin, the metal (against the real difference in Mehl et al., arXiv:2010.07168). So a metal's formation energy can be about 0.1 eV too high for each Sn atom, as our fit to measured intermetallics also finds, with a wide scatter. That changes its energy above the hull only where elemental Sn is a competing phase."], "caution": "Some of these results are doubtful; see the notes after them.", "values": {"plasma_frequency_eV": null, "rms_fermi_velocity_1e5_m_per_s": null, "resistivity_times_mean_free_path_1e-16_ohm_m2": null}, "structure": {"cell": {"a": 6.688}, "sites": [["Zn", "4a", 0, 0, 0], ["Sn", "8c", 0.25, 0.25, 0.25]], "relaxed_in": "r²SCAN", "starting_structure": "a calculated one from the Alexandria database"}, "ground_state": {"method": "r²SCAN", "program": "dft", "energy_above_hull_meV_per_atom": 158, "magnetic_order": "none"}, "notes_on_the_results": {"notes": ["The sums over the Fermi surface are at 300 K, without spin–orbit coupling. The plasma frequency is Drude's, unscreened. All electrons are taken to have one mean free path λ, which isn't calculated. Correlations that make electrons heavier are left out. The figures below failed a check, so they are only a guide, and aren't given as values.", "The plasma frequency is 7.03 eV in all directions. The root-mean-square velocity is 10.7 × 10⁵ m/s. On their own k-mesh, these sums have 0.41 states per eV and atom at the Fermi level.", "The resistivity times λ is 12.2 × 10⁻¹⁶ Ω m² in all directions.", "These figures aren't settled: between the two densest k-meshes that were used, the plasma frequency differs by 7%.", "These figures fail our check of the slopes at some points, where the interpolated ones are about 9% too shallow."]}, "run_times": {"this_property": ["r²SCAN single point with band energies, 10 runs (3 atoms, 9×9×9 k-mesh): from 6 s (bands at 104 k-points) to 14 s (bands at 624 k-points) on 4 vCPUs (Intel Xeon), summing to 1.7 min.", "r²SCAN single point with band energies, 7 runs (3 atoms, 9×9×9 k-mesh): from 8 s (bands at 2,143 k-points) to 19 s (bands at 2,980 k-points) on 16 vCPUs (Intel Xeon), summing to 97 s.", "BoltzTraP2, band interpolation and Boltzmann transport, 5 runs (3 atoms, 4 bands): from 11 s (45 irreducible k-points) to 44 s (1,540 irreducible k-points) on 4 vCPUs (AMD EPYC), summing to 1.7 min.", "BoltzTraP2, band interpolation and Boltzmann transport, 2 runs (3 atoms, 4 bands): 3.6 min (4,285 irreducible k-points) and 27 min (11,921 irreducible k-points) on 32 vCPUs.", "Together these used 17 vCPU-hours."]}}